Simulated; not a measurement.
{"formula": "Ba3Co4Ga4", "space_group": "I-42m", "property": "Bader charges", "method": {"name": "r²SCAN, with Bader's analysis of the density", "program": "our DFT code", "known_error": "In our tests on over 100 crystals, our DFT code's and VASP's mean charges of an element differed by 0.01 e in the median, and by about 0.3 e at most, in perchlorates, where our DFT code's match a calculation with all the electrons."}, "notes": ["A Bader charge is not an oxidation state: in a salt it's usually smaller, and in an alloy it also counts how the atoms share the space.", "Our own script averages the atoms' charges, and gives any maximum of the density on a bond between two like atoms of a non-metal or metalloid to those atoms.", "Electrons between the atoms, as in an electride, count as an atom's unless the density has a maximum there.", "The remaining notes are on the crystal's structure and ground state.", "r²SCAN puts the magnetic metals Cr, Fe and Co too low in energy beside many of their compounds, so one that has been made can seem unstable, most of all where that element is among its competing phases.", "r²SCAN can give a metal moments that are too large, or that the real one lacks, and can choose the wrong order."], "caution": "The crystal's structure or ground state is in some doubt; see the notes after the results.", "values": {"mean_charges_e": {"Ba": 1.11, "Co": -0.32, "Ga": -0.51}, "mean_basin_volumes_Å3": {"Ba": 26.1, "Co": 16.4, "Ga": 23.8}}, "structure": {"cell": {"a": 7.691, "c": 8.079}, "sites": [["Ba", "2a", 0, 0, 0], ["Ba", "4c", 0, 0.5, 0], ["Co", "8i", 0.1083, 0.1083, 0.3783], ["Ga", "8i", 0.1987, 0.1987, 0.7017]], "relaxed_in": "r²SCAN", "starting_structure": "a calculated one from the Alexandria database"}, "ground_state": {"method": "r²SCAN", "program": "our DFT code", "energy_above_hull_meV_per_atom": 229, "magnetic_order": "antiferromagnetic", "kind_of_order_is_decided_in_this_method": false}, "notes_on_the_results": {"notes": ["The remaining notes are on the crystal's structure and ground state.", "The crystal's relaxation began in space group I-43m with 11 atoms in the primitive cell, and didn't keep that symmetry.", "The magnetic order is undecided, since the lowest states are too close to rank with confidence.", "The pattern of the opposed spins is in doubt, since the order that was lowest in rougher runs seems to lack a change of structure by which the ground state gained.", "Against the structure on which the magnetic orders were first compared, the lowest one's relaxation strains the crystal by up to 3.9% and shifts atoms by up to 0.10 Å."]}, "run_times": {"this_property": ["Our DFT code, r²SCAN single point with Bader charges (11 atoms, 384 k-points, spin-polarised): 1.9 min on 16 vCPUs (Intel Xeon)."]}}